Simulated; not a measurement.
{"property": "capture of carriers at a defect's level", "host": "α-quartz SiO₂", "formula": "SiO2", "space_group": "P3_221", "defect": "Hf on a site of Si next to a vacancy of Si", "symbol": "Hf_Si–v_Si", "level": "(-1/-2)", "method": "Every value is calculated by DFT, and not measured, in our plane-wave PAW DFT code. Each is under its method's name: the screened hybrid HSE06; DD-r²SCAN, which is r²SCAN with a share of 1/ε∞ = 0.417 of unscreened exact exchange; the middle-range hybrid HISS; or plain r²SCAN, whose gap is too narrow. The cell has 144 sites, on r²SCAN's lattice, with one mean-value k-point and smooth cutoffs centred on 510 eV (HSE06 and HISS) and 540 eV (DD-r²SCAN and r²SCAN). Each charge's start came from a search of many sites, shapes and spins in r²SCAN and HSE06, on an earlier build. HSE06 relaxed those starts. To find two states that a downhill path joins, one charge's structure is then given the other charge and relaxed. Each method relaxed both states at those spins, and followed each along the line through the minima, with closed shells kept unpolarised. Lower electronic states were searched for at both minima's structures, and not at the other points. The points take a looser SCF tolerance than the default, which moved a test's energy by under 0.2 meV. Where the carrier leaves its orbital on the defect, the difference of the two curves is extended as a straight line. Levels have Kumagai and Oba's correction (Phys. Rev. B 89, 195205), and count from that method's own band edges. The ions beyond the cell are added, as a second vibration that a point charge displaces, to the relaxation energies, Huang–Rhys factors, light, barriers and cross-sections. Cross-sections follow Alkauskas, Yan and Van de Walle (Phys. Rev. B 90, 075202), on each method's anharmonic curves. All take HSE06's electron–phonon coupling with the bands within 26 meV of the edge, uncorrected for the cell's charge, and a point charge's Sommerfeld factor at HSE06's harmonic mean mass. That analysis is by our own code. There is no spin–orbit coupling, dispersion term, vibrational entropy or narrowing of the gap by vibrations.", "lab_check": {"result": "This kind missed most of the marks that were set before it was compared with measurements. Only its levels passed. The figures are HSE06's, mostly for Si, Ge and GaN, and no gate oxide or silicon nitride was checked.", "levels": "Passed in HSE06 and DD-r²SCAN, and missed in the other two. 55 of 57 were found, and missed by 0.13 eV on average (10% of the gap), and by up to 0.67. DD-r²SCAN's missed by 0.13, HISS's by 0.18 and r²SCAN's by 0.28. Differences within a host missed by 0.14 eV, which is 90% of their mean size, though those over 0.2 eV had the right sign in 93% of pairs. The only three in oxides (Ga₂O₃ and ZnO) were all about 0.4 eV too shallow (34 to 71% of their depth). HSE06's gaps of GaN and AlN are 8% too narrow, and the other hybrids' 5 to 16% too wide. Oxides' gaps may be further off.", "relaxation_energies": "Missed. 20 were too large by 0.17 eV on average (53% of the measured mean), as an offset and not a factor, and the other hybrids' were larger still. In GaN about 0.07 eV of that comes from how the measured ones are defined. Changes within a host were good to 28%, and those over 0.1 eV had the right sign in 96% of pairs. Ten phonon energies were 37% too low, largely as they leave out the ions beyond the cell.", "light": "Missed. All 16 energies were too low, by 0.45 eV on average (17%; DD-r²SCAN's missed by 12% and HISS's by 11%) and by up to 1.3 in ZnO, though changes over 0.2 eV within a host all had the right sign. Ten widths in GaN were within 11% on average, but their order was unreliable.", "cross_sections": "Missed badly. 30 of 44 got a value. The 16 that release under three times their relaxation energy were off by a median factor of 10, and by up to 10⁵. The other 14 were off by a median factor of about 6,000, and by up to 10¹⁰ or more, nearly all too low, as were all 7 at attractive centres.", "barriers": "Missed. The cross-sections' own had a value for only 11, which missed by 0.02 eV on average, or as much as their size. Of the 16 classical barriers on the curves, 8 were under 0.1 eV, and the rest were 0.12 to 2.3 eV. So a high barrier or a small cross-section here doesn't show that the real capture is slow."}, "known_error": "A random sample, of 69 levels of 25 defects, was repeated in HSE06 in a cell about twice as large, at one k-point. In gaps over 2 eV the levels moved by 0.3% of the gap on average, the relaxation energies by 1.5% of their mean and the barriers by 5% of theirs. In narrower gaps those were 1.3%, 7% and 27%, the last mostly in a few cases. Cross-sections typically moved under twofold, but at worst by over 10⁵ (in Ge). By the later, fuller set of those repeats, about one in nine distances between the minima, and one in seven Huang–Rhys factors, moved by 10% or more. Searching 26 crossings in all coordinates changed their barriers by about 20% of their mean, and lowered 5 by over 0.1 eV. In a small cell, VASP's HSE06 repeated 172 sums of the two relaxation energies to 0.3% of their mean in the wider gaps, and to 0.5% in the narrower. In one more it ended in another electronic state, and was 55% higher. A barrier that rests on an extended curve is rough. Searching 61 defects again, with three times the random moves, found a lower state at 7 of their 183 stable charges (4%).", "definitions": "Q is the mass-weighted distance along the straight line from the higher charge's minimum (x = 0) to the lower's (x = 1). A charge's relaxation energy is its energy at the other's structure above its own minimum. Its phonon energy is from the cell's curvature along Q about that minimum, and its Huang–Rhys factor counts the phonons in its relaxation. A barrier on the curves is the least classical energy at which the two states meet, with the carrier at its band's edge. Tunnelling or a crossing off the line can make a real activation energy far lower, and a repulsive centre's field adds to it. Marcus's is (released − λ)²/4λ, for the mean relaxation energy λ, where the two are within twofold. A capture is inverted if it releases more than the final charge's relaxation energy. Light's energies are vertical ones, between the level and that band's edge. They're given where they lie in the gap and both charges keep the carrier on the defect, and don't show that it glows. A width is at half height, for a Gaussian. It takes one vibration along the line for all those in the cell, and so is narrower than they would give wherever soft and stiff ones both take part. A cross-section is for direct capture by many phonons alone, into one final structure, and is the coefficient over √(3kT/m), with the density-of-states mass. It leaves out capture through excited or hydrogen-like states, other vibrations, Auger capture and light, so a real one can be far larger. The carrier is taken to be in its band, though many oxides trap holes by themselves. A host's atom between the sites, with an empty site beside it, has sometimes just swung aside by about 1 Å, with its bonds whole. A small v is a vacancy.", "notes_with_values_in_HSE06_unless_they_name_another_method": ["Some of these results are doubtful; see the notes after them."], "band_gap_eV": {"HSE06": 7.82, "DD-r²SCAN": 10.58, "HISS": 8.97, "r²SCAN": 6.61}, "level_above_valence_band_eV": {"HSE06": 4.34, "DD-r²SCAN": 6.09, "HISS": 4.98, "r²SCAN": 3.42}, "distance_between_the_minima_u½Å": {"HSE06": 3.62, "DD-r²SCAN": 3.64, "HISS": 3.53, "r²SCAN": 3.68}, "longest_move_of_an_atom_Å": {"HSE06": 0.25, "DD-r²SCAN": 0.25, "HISS": 0.25, "r²SCAN": 0.29}, "part_of_each_relaxation_energy_from_ions_beyond_the_cell_eV": 0.33, "states": [{"charge": -1, "net_spin_μB": 1, "structure_in_HSE06": "One O lies between the sites, with 1 O at 1.31 Å and 1 Hf at 2.40 Å. One O lies between the sites, with 1 Si at 1.59 Å and 1 Hf at 2.09 Å. One Hf lies 0.74 Å from a 2-fold site of O, with 6 O at 1.95 to 2.40 Å. A 4-fold site of Si is empty, 3.14 Å from the O, 2.92 Å from the O and 1.04 Å from the Hf. A 4-fold site of Si is empty, 1.74 Å from the O, 1.64 Å from the O and 2.03 Å from the Hf. A 2-fold site of O is empty, 2.97 Å from the O, 1.44 Å from the O and 3.15 Å from the Hf.", "relaxation_energy_eV": {"HSE06": 1.63, "DD-r²SCAN": 1.77, "HISS": 1.74, "r²SCAN": 1.35}, "phonon_energy_meV": {"HSE06": 28, "DD-r²SCAN": 29, "HISS": 30, "r²SCAN": 26}, "Huang_Rhys_factor": {"HSE06": 48.0, "DD-r²SCAN": 52.0, "HISS": 50.0, "r²SCAN": 42.0}}, {"charge": -2, "net_spin_μB": 0, "structure_in_HSE06": "One O lies between the sites, with 1 O at 1.45 Å and 1 Hf at 2.11 Å. One O lies between the sites, with 1 Si at 1.57 Å and 1 Hf at 2.10 Å. One Hf lies 0.62 Å from a 2-fold site of O, with 6 O at 2.04 to 2.15 Å. A 4-fold site of Si is empty, 3.02 Å from the O, 2.98 Å from the O and 1.18 Å from the Hf. A 4-fold site of Si is empty, 1.78 Å from the O, 1.67 Å from the O and 1.88 Å from the Hf. A 2-fold site of O is empty, 3.10 Å from the O, 1.40 Å from the O and 3.05 Å from the Hf.", "relaxation_energy_eV": {"HSE06": 1.76, "DD-r²SCAN": 1.85, "HISS": 1.82, "r²SCAN": 1.67}, "phonon_energy_meV": {"HSE06": 32, "DD-r²SCAN": 33, "HISS": 33, "r²SCAN": 30}, "Huang_Rhys_factor": {"HSE06": 47.0, "DD-r²SCAN": 49.0, "HISS": 47.0, "r²SCAN": 47.0}}], "electron_capture": {"reaction": "Hf_Si–v_Si(-1) + e⁻ → Hf_Si–v_Si(-2)", "centre": "repulsive", "energy_released_eV": {"HSE06": 3.48, "DD-r²SCAN": 4.49, "HISS": 3.99, "r²SCAN": 3.19}, "Marcus's_barrier_eV": {"HSE06": 0.47, "DD-r²SCAN": 1.0, "HISS": 0.68, "r²SCAN": 0.46}, "emitted_light_eV": {"HSE06": 1.72, "DD-r²SCAN": 2.65, "HISS": 2.17, "r²SCAN": 1.52}, "its_width_at_0_K_eV": {"HSE06": 0.68, "DD-r²SCAN": 0.69, "HISS": 0.69, "r²SCAN": 0.66}, "absorbed_light_that_frees_the_carrier_eV": {"HSE06": 5.11, "DD-r²SCAN": 6.26, "HISS": 5.73, "r²SCAN": 4.54}, "doubts_on_the_cross_section": "A point charge overstates the repulsion of so heavy or weakly screened a carrier.", "direct_multiphonon_cross_section_at_300_K_cm²": {"HSE06": 1e-23, "DD-r²SCAN": "under 1e-24", "HISS": "under 1e-24", "r²SCAN": 7.6e-23}, "in_HSE06": {"coupling_eV_per_u½Å": 0.016, "coupling_taken_at": "Hf_Si–v_Si(-2)", "Sommerfeld_factor_at_300_K": 3.5e-05, "coefficient_at_300_K_cm³_per_s": 1.7e-16, "cross_section_cm²": {"150 K": "under 1e-24", "450 K": 2.4e-22}, "its_activation_energy_near_300_K_eV": 0.2}}, "hole_capture": {"reaction": "Hf_Si–v_Si(-2) + h⁺ → Hf_Si–v_Si(-1)", "centre": "attractive", "energy_released_eV": {"HSE06": 4.34, "DD-r²SCAN": 6.09, "HISS": 4.98, "r²SCAN": 3.42}, "barrier_rests_on_an_extended_curve_in": "HSE06, DD-r²SCAN, HISS and r²SCAN", "barrier_on_the_curves_eV": {"HSE06": "1.3 to 2.2, by where the extension begins", "DD-r²SCAN": "over 2.5", "r²SCAN": "0.9 to 1.3, by where the extension begins"}, "Marcus's_barrier_eV": {"HSE06": 1.03, "DD-r²SCAN": "over 2.5", "HISS": 1.43, "r²SCAN": 0.6}, "emitted_light_eV": {"HSE06": 2.71, "DD-r²SCAN": 4.32, "HISS": 3.24, "r²SCAN": 2.07}, "its_width_at_0_K_eV": {"HSE06": 0.64, "DD-r²SCAN": 0.68, "HISS": 0.68, "r²SCAN": 0.56}, "absorbed_light_that_frees_the_carrier_eV": {"HSE06": 6.1, "DD-r²SCAN": 7.93, "HISS": 6.81, "r²SCAN": 5.09}, "no_cross_section": "No usable electron–phonon coupling was obtained."}, "agreement_between_methods": {"the_level_lies": {"in the gap's upper half": "HSE06, DD-r²SCAN, HISS and r²SCAN"}, "the_lower_barrier_on_the_curves_is": {"the electron's": "DD-r²SCAN and HISS"}, "the_electron's_capture_is": {"inverted": "HSE06, DD-r²SCAN, HISS and r²SCAN"}, "the_hole's_capture_is": {"inverted": "HSE06, DD-r²SCAN, HISS and r²SCAN"}, "range_of_λ_among_the_hybrids_as_percent_of_its_mean": 6}, "atoms_in_HSE06": {"orbital_that_takes_the_carrier": "By Löwdin's projections at x = 0.5 and one k-point, which can make like atoms differ, it has 62% on O1 (mostly p) and 26% on O3 (mostly p), and 0% on the half of the atoms that is furthest from the defect.", "bonds_and_near_distances_that_change_most_Å_from_-1_to_-2": ["O1–Hf1 2.404 → 2.113", "O1–O2 2.650 → 2.821", "O1–O3 1.309 → 1.445", "Si2–O3 1.714 → 1.622", "O5–Hf1 1.954 → 2.042", "O4–Hf1 2.096 → 2.149", "O7–O5 2.849 → 2.810", "Si2–O9 1.592 → 1.628", "O5–O4 2.768 → 2.741"], "columns": "atom | place at x = 0, in Å from the defect's middle | move to x = 1, in Å | moments at x = 0 and 1, in μB | Bader charges likewise", "nearest_atoms": ["O1 | 1.17 0.47 -1.22 | 0.04 -0.25 -0.04 | 0.62 0.00 | -0.24 -0.67", "Hf1 | 0.38 -1.10 0.42 | 0.04 0.12 -0.14 | 0.01 0.00 | 2.85 2.87", "O2 | -0.57 0.73 0.76 | -0.09 0.01 0.03 | 0.02 0.00 | -1.56 -1.57", "O3 | 0.34 0.89 -2.14 | -0.11 -0.07 0.00 | 0.31 0.00 | -0.62 -0.93", "O4 | 2.15 -1.02 1.55 | 0.04 0.00 -0.03 | 0.00 0.00 | -1.56 -1.58", "Si1 | -1.25 2.11 1.17 | -0.02 0.02 0.02 | 0.00 0.00 | 3.33 3.33", "O5 | -0.37 -2.13 1.91 | 0.03 0.09 -0.04 | 0.00 0.00 | -1.51 -1.56", "O6 | -1.05 -1.31 -1.06 | -0.10 -0.03 0.04 | 0.00 0.00 | -1.55 -1.56", "O7 | 1.19 -2.74 -0.40 | -0.04 -0.02 -0.01 | 0.00 0.00 | -1.55 -1.57", "O8 | -1.69 3.15 -0.02 | -0.04 0.04 0.05 | 0.00 0.00 | -1.68 -1.68", "Si2 | 0.96 2.38 -2.71 | -0.04 -0.18 0.09 | 0.02 0.00 | 3.33 3.33", "O9 | -0.07 2.82 -3.84 | 0.01 -0.02 0.06 | 0.00 0.00 | -1.67 -1.67"]}, "curves_in_HSE06": {"columns": "x | Q in u½Å | the cell's energy in eV above its own minimum, of Hf_Si–v_Si(-1) | of Hf_Si–v_Si(-2). Brackets mark a point that the curve leaves out, as one charge's electrons are changing their state there or before it, and a dash one that wasn't obtained.", "points": ["-1.52 | -5.48 | 2.578 | (7.441)", "-1.09 | -3.95 | 1.386 | 5.503", "-0.70 | -2.54 | 0.590 | 3.818", "-0.33 | -1.20 | 0.135 | 2.437", "0.00 | 0.00 | 0.000 | 1.428", "0.25 | 0.90 | 0.080 | 0.826", "0.50 | 1.81 | 0.322 | 0.377", "0.75 | 2.71 | 0.730 | 0.097", "1.00 | 3.62 | 1.297 | 0.000", "1.30 | 4.71 | (2.117) | 0.151", "1.60 | 5.79 | (2.800) | 0.612", "1.90 | 6.86 | – | 1.411", "2.20 | 7.97 | – | 2.608"]}, "host_crystal": {"primitive_cell_Å": ["4.9192 0.0000 0.0000", "-2.4596 4.2602 0.0000", "0.0000 0.0000 5.4160"], "supercell_matrix": [[-2, 1, 0], [-2, -3, 0], [2, 1, 2]], "nearest_image_Å": 13, "means_over_directions_in_r²SCAN": {"optical_permittivity": 2.4, "static_permittivity": 4.5, "mean_longitudinal_optical_phonon_meV": 124}, "masses_of_one_band_and_valley_in_HSE06": {"electron": {"density_of_states": 0.49, "harmonic_mean": 0.49}, "hole": {"density_of_states": 4.2, "harmonic_mean": 3.0}}}, "notes_on_the_results": {"notes_with_values_in_HSE06_unless_they_name_another_method": ["The search for starts, in HSE06 or r²SCAN, met a state well under its own lowest Hf_Si–v_Si(-2), at this charge or another, in which the host had rearranged further or another defect had formed. That state wasn't taken as a start.", "In Hf_Si–v_Si(-2) an atom has taken another's site.", "When the search's Hf_Si–v_Si(-2), which is 1.62 eV above the lowest, was given a hole, it relaxed to a state 1.93 eV above the lowest Hf_Si–v_Si(-1).", "In HSE06 the range of the hole's barrier includes an extension from a point at which two orbitals seem to mix, which tends to be too high.", "A level that involves a strongly relaxed state can depend on the cell. "]}, "run_times": ["HSE06 relaxation and search for lower electronic states in our DFT code, 4 runs (143 atoms): 17 to 33 s each on one H100.", "HSE06 in our DFT code: both charges' relaxations, the points of both curves, and the searches for lower electronic states (143 atoms): 127 s on one H100.", "HSE06 relaxation of the perfect supercell, and band edges in the primitive cell, in our DFT code (144 atoms): 15 s on one H200.", "HSE06 electron–phonon couplings with the band edges in our DFT code (143 atoms): 109 s on one H100.", "DD-r²SCAN in our DFT code: both charges' relaxations, the points of both curves, and the searches for lower electronic states (143 atoms): 211 s on one H100.", "DD-r²SCAN relaxation of the perfect supercell, and band edges in the primitive cell, in our DFT code (144 atoms): 14 s on one H200.", "HISS in our DFT code: both charges' relaxations, the points of both curves, and the searches for lower electronic states (143 atoms): 192 s on one H100.", "HISS relaxation of the perfect supercell, and band edges in the primitive cell, in our DFT code (144 atoms): 24 s on one H200.", "r²SCAN in our DFT code: both charges' relaxations, the points of both curves, and the searches for lower electronic states (143 atoms): 552 s on 32 vCPUs (AMD EPYC 9755).", "r²SCAN relaxation of the perfect supercell, and band edges in the primitive cell, in our DFT code (144 atoms): 10 s on 32 vCPUs (AMD EPYC)."]}